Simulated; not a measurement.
{"formula": "ZnFeRhO4", "space_group": "Imma", "property": "magnetocrystalline anisotropy and orbital moments", "method": {"name": "r²SCAN with spin–orbit coupling, in the projected form, by second variation, without the spins' canting", "program": "dft", "known_error": "On insulators with first-row d³ or high-spin d⁵ ions in our tests, it missed the measured anisotropy by up to 0.35 meV per magnetic atom. On eight of those in the DFT code, second variation missed by up to 0.13 meV, which was half of that crystal's measured value, and gave the wrong sign for one with a tiny anisotropy. r²SCAN has no unique form for spins that can tilt. On 60 random magnets with small cells, in the DFT code but with older PAW data and coarser k-meshes, the spin–orbit part in its multicollinear form, which we trust less, differed from the projected form's by a median of 21%, and had the other sign for 6."}, "notes": ["These values belong to the calculated collinear order, which may well not be the real one, and another order would have others.", "The anisotropy is for 0 K, and includes the dipolar energy. We haven't tested the orbital moments against measurements.", "An element's sites are numbered as they come in the structure.", "The remaining notes are on the crystal's structure and ground state.", "In our tests on oxides, the gap in r²SCAN with a U missed measured ones by 0.5 eV on average, and was about as often too wide as too narrow.", "r²SCAN+U can choose the wrong magnetic order, or give one to a crystal that really has none."], "structure": {"cell": {"a": 5.958, "b": 6.068, "c": 8.411}, "sites": [["Zn", "4e", 0, 0.25, 0.6312], ["Fe", "4c", 0.25, 0.25, 0.25], ["Rh", "4a", 0, 0, 0], ["O", "8h", 0, 0.0227, 0.2439], ["O", "8i", 0.2309, 0.25, 0.0084]], "relaxed_in": "r²SCAN+U (U = 2.5 eV on Fe)", "starting_structure": "a calculated one, made by putting other elements into a structure from the Materials Project or the Crystallography Open Database and relaxing it with the learned potential PET-OMat"}, "values": {"anisotropy_constant_MJ_per_m3": 0.15, "anisotropy_energy_meV_per_magnetic_atom": 0.071, "easy_axis": "[014]", "hard_axis": "[0 1 −0.13]", "direction_is_clear_of_the_known_error": false, "orbital_moments_μB": {"spins along [014]": {"Fe": 0.021, "Rh": 0.003, "O1": 0.002}, "spins along a": {"Fe": 0.017, "Rh": 0.0, "O1": 0.001}}}, "ground_state": {"method": "r²SCAN+U", "program": "dft", "energy_above_hull_meV_per_atom": 0, "magnetic_order": "antiferromagnetic"}, "notes_on_the_results": {"notes": ["In the calculated order, spins are parallel out to 2.98 Å, and opposed in half of the Fe–Fe pairs at 5.19 Å and in none at 5.96 Å. The real crystal's pattern can be another.", "Spin–orbit coupling is added to the collinear state by second variation. In r²SCAN the spin moments within atomic spheres are Fe ±3.93; Rh ±0.06 and 0.00; O1 ±0.21; O2 ±0.11 μB. This calculation leaves out the U, so its moments and gap differ from the ground state's. Without spin–orbit coupling, and on a rough k-mesh, the gap is about 0.6 eV.", "The easiest direction comes out as [014]. Spins along a cost 0.071 meV per magnetic atom more, and along [0 1 −0.13], the hardest, 0.327. The barrier between the first two is K = 0.149 MJ/m³. In our tests on insulators semilocal functionals have missed by as much as this K, so which direction is easiest is in some doubt. The order has less symmetry than the crystal, and this is for the domain whose spins are reversed by the shortest step along [1 1 −1] and kept by that along [111].", "In meV per magnetic atom, the energy along a less that along [014] is made of +0.200 from spin–orbit coupling in second variation and −0.129 from the dipolar fields between the atoms (without a sample's shape). Half the change in each element's spin–orbit energy is Zn −0.012, Fe +0.088, Rh +0.107, O +0.016. That splits what two elements cause together equally between them, and would add up to the first part if second order were exact.", "Orbital moments are means over a site's atoms, projected on orthogonalised (Löwdin) atomic orbitals, in second variation, and positive where parallel to the atom's spin.", "The dipolar part is summed over the spin density of the run without spin–orbit coupling. It leaves out each atom's field on itself, taking an atom to be all the points that lie nearest to it. With touching spheres as the atoms, it would be −0.127 meV per magnetic atom, in place of −0.129.", "In its projected form, r²SCAN sees the spin density only along the direction that is being tested, so a tilt of the spins away from that direction has no exchange field. Symmetry lets the spins cant when they lie along some of these directions. The projected form leaves out the energy of that canting, which can exceed the whole anisotropy, and reverse its sign. Second variation in the multicollinear form, which includes canting but can also give an ion a false anisotropy, above all one of spin ½, would make the whole energy along a less that along [014] +0.049 meV per magnetic atom, in place of +0.071.", "The finest k-mesh has 512 points, with a smearing of 0.05 eV. The directions are compared by their free energies at that smearing. The PAW data and the cutoff, of 594 eV, are the defaults of the DFT code."]}, "run_times": {"this_property": ["r²SCAN single point, 2 runs (28 atoms, spin-polarised): 12 s (32 k-points) and 16 s (64 k-points) on 8 vCPUs (Intel Xeon).", "NumPy and SciPy, dipolar sum over the spin density: 12 s on 8 vCPUs (Intel Xeon).", "r²SCAN single point with force-theorem magnetic anisotropy, continued from the converged state, 3 runs (28 atoms, 64 k-points, spin-polarised): from 55 s to 4.4 min (512-point k-mesh for the non-self-consistent bands) on 8 vCPUs (Intel Xeon), summing to 8.8 min.", "Together these used 76 vCPU-minutes."]}}